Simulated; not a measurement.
{"formula": "La2PdPt3Ga2", "space_group": "P3m1", "property": "Bader charges", "method": {"name": "r²SCAN, with Bader's analysis of the density", "program": "our DFT code", "known_error": "In our tests on over 100 crystals, our DFT code's and VASP's mean charges of an element differed by 0.01 e in the median, and by about 0.3 e at most, in perchlorates, where our DFT code's match a calculation with all the electrons."}, "notes": ["Sites are numbered by element in the order of the structure's list, and are given only where an element's atoms differ by 0.05 e or more.", "A Bader charge is not an oxidation state: in a salt it's usually smaller, and in an alloy it also counts how the atoms share the space.", "Our own script averages the atoms' charges, and gives any maximum of the density on a bond between two like atoms of a non-metal or metalloid to those atoms.", "Electrons between the atoms, as in an electride, count as an atom's unless the density has a maximum there.", "The values leave out spin–orbit coupling."], "structure": {"cell": {"a": 4.403, "c": 9.871}, "sites": [["La", "1a", 0, 0, 0], ["La", "1b", "1/3", "2/3", 0.4946], ["Pd", "1a", 0, 0, 0.6801], ["Pt", "1a", 0, 0, 0.3221], ["Pt", "1b", "1/3", "2/3", 0.182], ["Pt", "1b", "1/3", "2/3", 0.8079], ["Ga", "1c", "2/3", "1/3", 0.248], ["Ga", "1c", "2/3", "1/3", 0.7549]], "relaxed_in": "r²SCAN", "starting_structure": "a calculated one from the Open Quantum Materials Database"}, "values": {"mean_charges_e": {"La": 1.63, "Pd": -0.68, "Pt": -1.16, "Ga": 0.46}, "charges_of_unlike_sites_e": {"Pt1": -1.15, "Pt2": -1.14, "Pt3": -1.2, "Ga1": 0.53, "Ga2": 0.39}, "mean_basin_volumes_Å3": {"La": 21.3, "Pd": 20.6, "Pt": 23.9, "Ga": 15.5}}, "ground_state": {"method": "r²SCAN", "program": "our DFT code", "energy_above_hull_meV_per_atom": 39, "magnetic_order": "none"}, "run_times": {"this_property": ["Our DFT code, r²SCAN single point with Bader charges (8 atoms, 605 k-points): 59 s on 4 vCPUs (Intel Xeon)."]}}